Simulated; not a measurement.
{"material": "amorphous Hf₀.₉Ga₀.₁O₁.₄₂N₀.₃₅ on 4H-SiC", "family": "amorphous insulators on GaN and silicon carbide", "design": {"channel": "4H-SiC", "host": "Hf", "guest": "Ga", "share": 0.1, "nitrogen": 0.2}, "what": "one periodic stack of amorphous Hf₀.₉Ga₀.₁O₁.₄₂N₀.₃₅ and 4H-SiC(0001), with two interfaces", "formula": "Ga4Hf35C120H24N16O64Si120", "method": "Quenched from the melt with the learned potential PET-MAD, and partly relaxed in r²SCAN with the channel's inner planes held. The barriers use this stack's line-up, HSE06 edges for the channel, and dielectric-dependent PBE0 edges for the vibrating glass. The channel is two mirrored halves, whose backs are capped with hydrogen and face each other across a gap.", "check_against_measurements": {"summary": "Barriers for holes were compared with 18 photoemission values from three groups, mostly of simple oxides on GaN. A change of insulator within one group's values was 0.63 eV off, against 1.03 eV for predicting no change, but among the metal oxides alone it was hardly better than predicting no change. Barriers for electrons failed the same check (1.6 eV off, no better than no change), and oxynitrides, the interface's own dipole and the other properties are unchecked.", "properties": {"barrier for holes": {"bar": "missed, with an error in a change of 0.63 eV, where 0.5 was allowed and predicting no change gives 1.03", "least_change_taken_as_resolved": "0.65 eV"}}, "failed": {"barrier for electrons": "an error in a change of 1.63 eV, against a bar of 0.50 and 1.60 for predicting no change"}}, "known_limit": "Against 12 measured cases on GaN and SiC, ten of this method's conduction edges were within about 0.8 eV, as often high as low. MgO's was about 3 eV too low, and that of an oxide of Al and Ti 1.5 eV too high. So a change in the barrier for electrons between insulators was no better than predicting none.", "caveats": ["By our own rule, a cell is partly crystallised if its cations' strongest Bragg peak is over half a perfect crystal's. Glassy ones have 0.15 to 0.4 of it, and some lie between.", "The hybrid's gaps of these glasses can miss those of real films by about 2 eV either way. Silica's is 9.9 eV against a measured 8.9 (Afanas'ev and Stesmans, 2000), and MgO's barriers on GaN are 2.3 eV for holes and 0.1 for electrons, against a measured 1.2 and 2.8 (Supardan and colleagues, 2019)."], "against_photoemission": "This very pair wasn't compared. In the check's HfO₂ on 4H-SiC, the insulator's conduction edge over the channel's valence edge is 0.23 eV above one group's measured value, and the barrier for holes is 0.57 eV above one group's measured value. Nitrogen moves the valence edge, and this design may miss by another amount.", "quench_ps": 13.8, "partly_crystallised": false, "strongest_bragg_peak_of_the_cations": 0.203, "barriers_ev": {"electrons": 0.359, "holes": 1.25}, "r2scan_gap_at_one_k_point_ev": 2.404, "largest_force_left_ev_angstrom": 0.07, "structure_from_learned_potential": {"lattice_angstrom": [[9.228, 5.328, 0.0], [-9.228, 5.328, 0.0], [0.0, 0.0, 45.228]], "sites_fractional": [["Si", 0.9988, 0.5011, 0.6054], ["Si", 0.1681, 0.8379, 0.6043], ["Si", 0.0002, 0.0034, 0.6056], ["Si", 0.1637, 0.3372, 0.6055], ["Si", 0.3321, 0.669, 0.606], ["Si", 0.334, 0.1704, 0.6074], ["Si", 0.4953, 0.5009, 0.6066], ["Si", 0.6637, 0.836, 0.6068], ["Si", 0.5014, 0.0026, 0.6072], ["Si", 0.665, 0.3373, 0.6076], ["Si", 0.8373, 0.6689, 0.6056], ["Si", 0.8331, 0.1704, 0.607], ["C", 0.1653, 0.6684, 0.5921], ["C", 0.3353, 0.0046, 0.5925], ["C", 0.1672, 0.1701, 0.5927], ["C", 0.3313, 0.5022, 0.592], ["C", 0.4988, 0.8355, 0.5922], ["C", 0.4986, 0.3358, 0.5928], ["C", 0.6661, 0.6681, 0.5933], ["C", 0.8324, 0.0022, 0.5927], ["C", 0.6663, 0.1704, 0.5931], ["C", 0.8324, 0.5001, 0.5922], ["C", 0.0013, 0.8378, 0.5913], ["C", 0.9982, 0.3355, 0.5918], ["Si", 0.1664, 0.6667, 0.5502], ["Si", 0.3341, 0.0014, 0.5505], ["Si", 0.167, 0.1672, 0.5505], ["Si", 0.3331, 0.5003, 0.5503], ["Si", 0.5, 0.8339, 0.5505], ["Si", 0.4997, 0.3335, 0.5507], ["Si", 0.6663, 0.6668, 0.5509], ["Si", 0.8329, 0.0002, 0.5506], ["Si", 0.6665, 0.1674, 0.5509], ["Si", 0.8327, 0.4994, 0.5504], ["Si", 0.0001, 0.8343, 0.5499], ["Si", 0.9994, 0.3336, 0.5502], ["C", 0.1667, 0.5, 0.5364], ["C", 0.3333, 0.8333, 0.5364], ["C", 0.1667, 1.0, 0.5364], ["C", 0.3333, 0.3333, 0.5364], ["C", 0.5, 0.6667, 0.5364], ["C", 0.5, 0.1667, 0.5364], ["C", 0.6667, 0.5, 0.5364], ["C", 0.8333, 0.8333, 0.5364], ["C", 0.6667, 1.0, 0.5364], ["C", 0.8333, 0.3333, 0.5364], ["C", 0.0, 0.6667, 0.5364], ["C", 0.0, 0.1667, 0.5364], ["Si", 0.1667, 0.5, 0.4946], ["Si", 0.3333, 0.8333, 0.4946], ["Si", 0.1667, 1.0, 0.4946], ["Si", 0.3333, 0.3333, 0.4946], ["Si", 0.5, 0.6667, 0.4946], ["Si", 0.5, 0.1667, 0.4946], ["Si", 0.6667, 0.5, 0.4946], ["Si", 0.8333, 0.8333, 0.4946], ["Si", 0.6667, 1.0, 0.4946], ["Si", 0.8333, 0.3333, 0.4946], ["Si", 0.0, 0.6667, 0.4946], ["Si", 0.0, 0.1667, 0.4946], ["C", 0.1667, 0.6667, 0.4806], ["C", 0.3333, 0.0, 0.4806], ["C", 0.1667, 0.1667, 0.4806], ["C", 0.3333, 0.5, 0.4806], ["C", 0.5, 0.8333, 0.4806], ["C", 0.5, 0.3333, 0.4806], ["C", 0.6667, 0.6667, 0.4806], ["C", 0.8333, 0.0, 0.4806], ["C", 0.6667, 0.1667, 0.4806], ["C", 0.8333, 0.5, 0.4806], ["C", 0.0, 0.8333, 0.4806], ["C", 0.0, 0.3333, 0.4806], ["Si", 0.1667, 0.6667, 0.4389], ["Si", 0.3333, 0.0, 0.4389], ["Si", 0.1667, 0.1667, 0.4389], ["Si", 0.3333, 0.5, 0.4389], ["Si", 0.5, 0.8333, 0.4389], ["Si", 0.5, 0.3333, 0.4389], ["Si", 0.6667, 0.6667, 0.4389], ["Si", 0.8333, 0.0, 0.4389], ["Si", 0.6667, 0.1667, 0.4389], ["Si", 0.8333, 0.5, 0.4389], ["Si", 0.0, 0.8333, 0.4389], ["Si", 0.0, 0.3333, 0.4389], ["C", 1.0, 0.5, 0.4251], ["C", 0.1667, 0.8333, 0.4251], ["C", 0.0, 0.0, 0.4251], ["C", 0.1667, 0.3333, 0.4251], ["C", 0.3333, 0.6667, 0.4251], ["C", 0.3333, 0.1667, 0.4251], ["C", 0.5, 0.5, 0.4251], ["C", 0.6667, 0.8333, 0.4251], ["C", 0.5, 1.0, 0.4251], ["C", 0.6667, 0.3333, 0.4251], ["C", 0.8333, 0.6667, 0.4251], ["C", 0.8333, 0.1667, 0.4251], ["Si", 1.0, 0.5, 0.3832], ["Si", 0.1667, 0.8333, 0.3832], ["Si", 0.0, 0.0, 0.3832], ["Si", 0.1667, 0.3333, 0.3832], ["Si", 0.3333, 0.6667, 0.3832], ["Si", 0.3333, 0.1667, 0.3832], ["Si", 0.5, 0.5, 0.3832], ["Si", 0.6667, 0.8333, 0.3832], ["Si", 0.5, 1.0, 0.3832], ["Si", 0.6667, 0.3333, 0.3832], ["Si", 0.8333, 0.6667, 0.3832], ["Si", 0.8333, 0.1667, 0.3832], ["C", 0.1667, 0.6667, 0.3693], ["C", 0.3333, 0.0, 0.3693], ["C", 0.1667, 0.1667, 0.3693], ["C", 0.3333, 0.5, 0.3693], ["C", 0.5, 0.8333, 0.3693], ["C", 0.5, 0.3333, 0.3693], ["C", 0.6667, 0.6667, 0.3693], ["C", 0.8333, 0.0, 0.3693], ["C", 0.6667, 0.1667, 0.3693], ["C", 0.8333, 0.5, 0.3693], ["C", 0.0, 0.8333, 0.3693], ["C", 0.0, 0.3333, 0.3693], ["H", 0.1667, 0.6667, 0.3456], ["H", 0.3333, 0.0, 0.3456], ["H", 0.1667, 0.1667, 0.3456], ["H", 0.3333, 0.5, 0.3456], ["H", 0.5, 0.8333, 0.3456], ["H", 0.5, 0.3333, 0.3456], ["H", 0.6667, 0.6667, 0.3456], ["H", 0.8333, 0.0, 0.3456], ["H", 0.6667, 0.1667, 0.3456], ["H", 0.8333, 0.5, 0.3456], ["H", 0.0, 0.8333, 0.3456], ["H", 0.0, 0.3333, 0.3456], ["Si", 0.0063, 0.5005, 0.9998], ["Si", 0.1671, 0.8314, 0.001], ["Si", 0.0021, 0.0008, 0.9998], ["Si", 0.1681, 0.3313, 0.0008], ["Si", 0.3358, 0.667, 0.0007], ["Si", 0.3345, 0.166, 0.9998], ["Si", 0.5019, 0.4989, 0.0002], ["Si", 0.6623, 0.8316, 0.9991], ["Si", 0.4986, 0.9984, 0.998], ["Si", 0.667, 0.3318, 0.9993], ["Si", 0.8329, 0.6672, 0.001], ["Si", 0.8341, 0.1705, 0.9989], ["C", 0.1688, 0.6657, 0.0143], ["C", 0.3339, 0.9999, 0.0136], ["C", 0.1688, 0.1663, 0.0141], ["C", 0.3347, 0.4993, 0.0138], ["C", 0.4994, 0.834, 0.0138], ["C", 0.5016, 0.3322, 0.0135], ["C", 0.6665, 0.6671, 0.0142], ["C", 0.8324, 0.0005, 0.0127], ["C", 0.6659, 0.1659, 0.0131], ["C", 0.8357, 0.4991, 0.0126], ["C", 0.9999, 0.833, 0.0144], ["C", 0.0018, 0.3332, 0.014], ["Si", 0.167, 0.6663, 0.0559], ["Si", 0.3338, 0.0002, 0.0554], ["Si", 0.167, 0.1664, 0.0558], ["Si", 0.3337, 0.5, 0.0557], ["Si", 0.5001, 0.8339, 0.0555], ["Si", 0.5004, 0.3329, 0.0555], ["Si", 0.6667, 0.6672, 0.0557], ["Si", 0.8329, 0.0001, 0.055], ["Si", 0.6662, 0.1662, 0.0552], ["Si", 0.8337, 0.4995, 0.0553], ["Si", 0.9998, 0.8335, 0.0558], ["Si", 0.0001, 0.3331, 0.0557], ["C", 0.1667, 0.5, 0.0695], ["C", 0.3333, 0.8333, 0.0695], ["C", 0.1667, 1.0, 0.0695], ["C", 0.3333, 0.3333, 0.0695], ["C", 0.5, 0.6667, 0.0695], ["C", 0.5, 0.1667, 0.0695], ["C", 0.6667, 0.5, 0.0695], ["C", 0.8333, 0.8333, 0.0695], ["C", 0.6667, 1.0, 0.0695], ["C", 0.8333, 0.3333, 0.0695], ["C", 0.0, 0.6667, 0.0695], ["C", 0.0, 0.1667, 0.0695], ["Si", 0.1667, 0.5, 0.1113], ["Si", 0.3333, 0.8333, 0.1113], ["Si", 0.1667, 1.0, 0.1113], ["Si", 0.3333, 0.3333, 0.1113], ["Si", 0.5, 0.6667, 0.1113], ["Si", 0.5, 0.1667, 0.1113], ["Si", 0.6667, 0.5, 0.1113], ["Si", 0.8333, 0.8333, 0.1113], ["Si", 0.6667, 1.0, 0.1113], ["Si", 0.8333, 0.3333, 0.1113], ["Si", 0.0, 0.6667, 0.1113], ["Si", 0.0, 0.1667, 0.1113], ["C", 0.1667, 0.6667, 0.1253], ["C", 0.3333, 0.0, 0.1253], ["C", 0.1667, 0.1667, 0.1253], ["C", 0.3333, 0.5, 0.1253], ["C", 0.5, 0.8333, 0.1253], ["C", 0.5, 0.3333, 0.1253], ["C", 0.6667, 0.6667, 0.1253], ["C", 0.8333, 0.0, 0.1253], ["C", 0.6667, 0.1667, 0.1253], ["C", 0.8333, 0.5, 0.1253], ["C", 0.0, 0.8333, 0.1253], ["C", 0.0, 0.3333, 0.1253], ["Si", 0.1667, 0.6667, 0.167], ["Si", 0.3333, 0.0, 0.167], ["Si", 0.1667, 0.1667, 0.167], ["Si", 0.3333, 0.5, 0.167], ["Si", 0.5, 0.8333, 0.167], ["Si", 0.5, 0.3333, 0.167], ["Si", 0.6667, 0.6667, 0.167], ["Si", 0.8333, 0.0, 0.167], ["Si", 0.6667, 0.1667, 0.167], ["Si", 0.8333, 0.5, 0.167], ["Si", 0.0, 0.8333, 0.167], ["Si", 0.0, 0.3333, 0.167], ["C", 1.0, 0.5, 0.1808], ["C", 0.1667, 0.8333, 0.1808], ["C", 0.0, 0.0, 0.1808], ["C", 0.1667, 0.3333, 0.1808], ["C", 0.3333, 0.6667, 0.1808], ["C", 0.3333, 0.1667, 0.1808], ["C", 0.5, 0.5, 0.1808], ["C", 0.6667, 0.8333, 0.1808], ["C", 0.5, 1.0, 0.1808], ["C", 0.6667, 0.3333, 0.1808], ["C", 0.8333, 0.6667, 0.1808], ["C", 0.8333, 0.1667, 0.1808], ["Si", 1.0, 0.5, 0.2227], ["Si", 0.1667, 0.8333, 0.2227], ["Si", 0.0, 0.0, 0.2227], ["Si", 0.1667, 0.3333, 0.2227], ["Si", 0.3333, 0.6667, 0.2227], ["Si", 0.3333, 0.1667, 0.2227], ["Si", 0.5, 0.5, 0.2227], ["Si", 0.6667, 0.8333, 0.2227], ["Si", 0.5, 1.0, 0.2227], ["Si", 0.6667, 0.3333, 0.2227], ["Si", 0.8333, 0.6667, 0.2227], ["Si", 0.8333, 0.1667, 0.2227], ["C", 0.1667, 0.6667, 0.2366], ["C", 0.3333, 0.0, 0.2366], ["C", 0.1667, 0.1667, 0.2366], ["C", 0.3333, 0.5, 0.2366], ["C", 0.5, 0.8333, 0.2366], ["C", 0.5, 0.3333, 0.2366], ["C", 0.6667, 0.6667, 0.2366], ["C", 0.8333, 0.0, 0.2366], ["C", 0.6667, 0.1667, 0.2366], ["C", 0.8333, 0.5, 0.2366], ["C", 0.0, 0.8333, 0.2366], ["C", 0.0, 0.3333, 0.2366], ["H", 0.1667, 0.6667, 0.2603], ["H", 0.3333, 0.0, 0.2603], ["H", 0.1667, 0.1667, 0.2603], ["H", 0.3333, 0.5, 0.2603], ["H", 0.5, 0.8333, 0.2603], ["H", 0.5, 0.3333, 0.2603], ["H", 0.6667, 0.6667, 0.2603], ["H", 0.8333, 0.0, 0.2603], ["H", 0.6667, 0.1667, 0.2603], ["H", 0.8333, 0.5, 0.2603], ["H", 0.0, 0.8333, 0.2603], ["H", 0.0, 0.3333, 0.2603], ["Hf", 0.8101, 0.0788, 0.8099], ["O", 0.4424, 0.077, 0.8516], ["Hf", 0.8228, 0.7639, 0.7774], ["Hf", 0.9361, 0.1018, 0.7277], ["O", 0.7874, 0.0455, 0.7622], ["O", 0.3432, 0.3328, 0.6969], ["Hf", 0.171, 0.1965, 0.6692], ["Hf", 0.4647, 0.8328, 0.9307], ["Hf", 0.1396, 0.0715, 0.7829], ["O", 0.1676, 0.8114, 0.8615], ["O", 0.0188, 0.4271, 0.9067], ["O", 0.5338, 0.5521, 0.8479], ["O", 0.9789, 0.5203, 0.7014], ["N", 0.915, 0.5526, 0.8488], ["O", 0.4867, 0.168, 0.6965], ["N", 0.0099, 0.0057, 0.962], ["Hf", 0.0231, 0.6783, 0.6681], ["O", 0.9614, 0.9463, 0.7521], ["O", 0.3326, 0.6649, 0.6421], ["O", 0.5132, 0.5013, 0.9643], ["O", 0.8151, 0.9589, 0.6969], ["O", 0.6575, 0.3525, 0.6438], ["O", 0.1491, 0.3334, 0.6419], ["O", 0.8288, 0.6694, 0.9642], ["O", 0.6962, 0.579, 0.8016], ["O", 0.3189, 0.3257, 0.851], ["O", 0.8137, 0.0635, 0.8567], ["N", 0.5366, 0.0634, 0.7596], ["Hf", 0.8402, 0.3405, 0.9348], ["O", 0.3, 0.4521, 0.8009], ["O", 0.0028, 0.0059, 0.643], ["Hf", 0.6755, 0.0225, 0.6716], ["O", 0.1376, 0.2194, 0.7533], ["Hf", 0.5755, 0.9015, 0.7466], ["O", 0.6579, 0.4284, 0.7139], ["Hf", 0.1839, 0.1779, 0.9331], ["Hf", 0.9405, 0.3339, 0.6753], ["O", 0.9653, 0.6525, 0.9079], ["Hf", 0.829, 0.8269, 0.665], ["O", 0.4857, 0.6322, 0.9117], ["Hf", 0.0938, 0.6035, 0.8772], ["O", 0.3355, 0.1825, 0.8015], ["O", 0.3349, 0.6635, 0.9639], ["Ga", 0.7302, 0.6245, 0.7183], ["N", 0.6825, 0.2327, 0.9042], ["Ga", 0.0897, 0.7596, 0.8219], ["O", 0.9104, 0.7446, 0.6977], ["O", 0.6524, 0.5163, 0.9022], ["O", 0.9352, 0.6879, 0.7493], ["Ga", 0.823, 0.6123, 0.878], ["N", 0.4877, 0.9939, 0.9602], ["O", 0.1987, 0.8345, 0.696], ["Hf", 0.4631, 0.0702, 0.8034], ["Ga", 0.6953, 0.7105, 0.8339], ["Hf", 0.8284, 0.0066, 0.941], ["N", 0.776, 0.191, 0.7059], ["Hf", 0.8258, 0.4252, 0.8119], ["O", 0.4775, 0.4943, 0.6432], ["Hf", 0.5002, 0.1577, 0.9332], ["O", 0.163, 0.5133, 0.7552], ["O", 0.4413, 0.7457, 0.7724], ["N", 0.838, 0.1851, 0.9608], ["O", 0.2869, 0.8321, 0.8075], ["O", 0.5296, 0.8638, 0.7021], ["Hf", 0.2683, 0.0208, 0.8758], ["Hf", 0.6417, 0.2324, 0.7302], ["Hf", 0.0103, 0.8132, 0.9381], ["O", 0.0337, 0.1444, 0.8111], ["O", 0.0981, 0.0432, 0.7009], ["Hf", 0.9846, 0.5292, 0.7468], ["O", 0.1552, 0.8166, 0.9654], ["Hf", 0.6516, 0.6548, 0.9368], ["O", 0.6313, 0.6264, 0.6848], ["O", 0.0024, 0.5046, 0.643], ["O", 0.6537, 0.9488, 0.9063], ["Hf", 0.4422, 0.4444, 0.8881], ["O", 0.3405, 0.5854, 0.7057], ["N", 0.8342, 0.1774, 0.6448], ["O", 0.614, 0.0348, 0.8232], ["O", 0.0406, 0.5969, 0.7927], ["O", 0.0198, 0.4952, 0.963], ["N", 0.8663, 0.6813, 0.6427], ["O", 0.3822, 0.2281, 0.9049], ["O", 0.2628, 0.6817, 0.9093], ["Hf", 0.1938, 0.5012, 0.9349], ["O", 0.3403, 0.1738, 0.9629], ["Hf", 0.6167, 0.0698, 0.8743], ["O", 0.175, 0.3318, 0.9641], ["Hf", 0.2389, 0.4025, 0.7265], ["O", 0.739, 0.854, 0.8058], ["N", 0.0691, 0.2858, 0.7003], ["Hf", 0.1575, 0.339, 0.8313], ["O", 0.2303, 0.9843, 0.7573], ["O", 0.0184, 0.8632, 0.8028], ["N", 0.6604, 0.8401, 0.6454], ["O", 0.2513, 0.3766, 0.9106], ["O", 0.4271, 0.9797, 0.9033], ["Hf", 0.5307, 0.3737, 0.6741], ["Hf", 0.2608, 0.6322, 0.7942], ["O", 0.6779, 0.7169, 0.7454], ["Hf", 0.4701, 0.6736, 0.6726], ["N", 0.8338, 0.7745, 0.8611], ["Hf", 0.3501, 0.0069, 0.6688], ["N", 0.503, 0.0011, 0.6453], ["O", 0.9133, 0.2993, 0.8164], ["O", 0.1754, 0.8407, 0.6411], ["O", 0.8404, 0.8346, 0.9172], ["N", 0.3332, 0.1726, 0.6468], ["O", 0.1158, 0.0561, 0.8606], ["N", 0.6477, 0.8248, 0.9608], ["N", 0.6085, 0.2996, 0.816], ["O", 0.1582, 0.9834, 0.9154], ["Hf", 0.4846, 0.3906, 0.8158], ["O", 0.9915, 0.1251, 0.9112], ["Hf", 0.9195, 0.9753, 0.8766], ["Hf", 0.0917, 0.8873, 0.726], ["O", 0.8021, 0.3756, 0.7619], ["O", 0.6674, 0.3262, 0.9618], ["O", 0.1825, 0.5373, 0.8426]]}, "structure_after_r2scan": {"lattice_angstrom": [[9.228, 5.328, 0.0], [-9.228, 5.328, 0.0], [0.0, 0.0, 45.228]], "sites_fractional": [["Si", 0.9989, 0.5004, 0.6051], ["Si", 0.1678, 0.8364, 0.6041], ["Si", 0.0001, 0.0026, 0.6051], ["Si", 0.1629, 0.336, 0.6055], ["Si", 0.3322, 0.6676, 0.6057], ["Si", 0.3339, 0.1691, 0.6074], ["Si", 0.4949, 0.4993, 0.6064], ["Si", 0.6638, 0.8347, 0.6068], ["Si", 0.5011, 0.0008, 0.6068], ["Si", 0.6649, 0.3365, 0.6072], ["Si", 0.8376, 0.6682, 0.6057], ["Si", 0.8326, 0.1694, 0.607], ["C", 0.1655, 0.6676, 0.592], ["C", 0.335, 0.0034, 0.5924], ["C", 0.1673, 0.1695, 0.5927], ["C", 0.3308, 0.5007, 0.5919], ["C", 0.4988, 0.8341, 0.592], ["C", 0.4985, 0.3347, 0.5927], ["C", 0.6658, 0.6668, 0.5934], ["C", 0.8322, 0.0014, 0.5926], ["C", 0.666, 0.1695, 0.593], ["C", 0.8324, 0.4994, 0.5921], ["C", 0.0015, 0.8373, 0.5912], ["C", 0.9981, 0.3348, 0.5918], ["Si", 0.1665, 0.6665, 0.5501], ["Si", 0.3341, 0.0011, 0.5504], ["Si", 0.1671, 0.1671, 0.5505], ["Si", 0.3329, 0.5, 0.5503], ["Si", 0.5001, 0.8335, 0.5504], ["Si", 0.4995, 0.3332, 0.5507], ["Si", 0.6663, 0.6666, 0.5509], ["Si", 0.8327, 0.0001, 0.5506], ["Si", 0.6665, 0.1673, 0.5509], ["Si", 0.8327, 0.4993, 0.5504], ["Si", 0.0001, 0.8341, 0.5499], ["Si", 0.9993, 0.3334, 0.5502], ["C", 0.1667, 0.5, 0.5364], ["C", 0.3333, 0.8333, 0.5364], ["C", 0.1667, 1.0, 0.5364], ["C", 0.3333, 0.3333, 0.5364], ["C", 0.5, 0.6667, 0.5364], ["C", 0.5, 0.1667, 0.5364], ["C", 0.6667, 0.5, 0.5364], ["C", 0.8333, 0.8333, 0.5364], ["C", 0.6667, 1.0, 0.5364], ["C", 0.8333, 0.3333, 0.5364], ["C", 0.0, 0.6667, 0.5364], ["C", 0.0, 0.1667, 0.5364], ["Si", 0.1667, 0.5, 0.4946], ["Si", 0.3333, 0.8333, 0.4946], ["Si", 0.1667, 1.0, 0.4946], ["Si", 0.3333, 0.3333, 0.4946], ["Si", 0.5, 0.6667, 0.4946], ["Si", 0.5, 0.1667, 0.4946], ["Si", 0.6667, 0.5, 0.4946], ["Si", 0.8333, 0.8333, 0.4946], ["Si", 0.6667, 1.0, 0.4946], ["Si", 0.8333, 0.3333, 0.4946], ["Si", 0.0, 0.6667, 0.4946], ["Si", 0.0, 0.1667, 0.4946], ["C", 0.1667, 0.6667, 0.4806], ["C", 0.3333, 0.0, 0.4806], ["C", 0.1667, 0.1667, 0.4806], ["C", 0.3333, 0.5, 0.4806], ["C", 0.5, 0.8333, 0.4806], ["C", 0.5, 0.3333, 0.4806], ["C", 0.6667, 0.6667, 0.4806], ["C", 0.8333, 0.0, 0.4806], ["C", 0.6667, 0.1667, 0.4806], ["C", 0.8333, 0.5, 0.4806], ["C", 0.0, 0.8333, 0.4806], ["C", 0.0, 0.3333, 0.4806], ["Si", 0.1667, 0.6667, 0.4389], ["Si", 0.3333, 0.0, 0.4389], ["Si", 0.1667, 0.1667, 0.4389], ["Si", 0.3333, 0.5, 0.4389], ["Si", 0.5, 0.8333, 0.4389], ["Si", 0.5, 0.3333, 0.4389], ["Si", 0.6667, 0.6667, 0.4389], ["Si", 0.8333, 0.0, 0.4389], ["Si", 0.6667, 0.1667, 0.4389], ["Si", 0.8333, 0.5, 0.4389], ["Si", 0.0, 0.8333, 0.4389], ["Si", 0.0, 0.3333, 0.4389], ["C", 1.0, 0.5, 0.4251], ["C", 0.1667, 0.8333, 0.4251], ["C", 0.0, 0.0, 0.4251], ["C", 0.1667, 0.3333, 0.4251], ["C", 0.3333, 0.6667, 0.4251], ["C", 0.3333, 0.1667, 0.4251], ["C", 0.5, 0.5, 0.4251], ["C", 0.6667, 0.8333, 0.4251], ["C", 0.5, 1.0, 0.4251], ["C", 0.6667, 0.3333, 0.4251], ["C", 0.8333, 0.6667, 0.4251], ["C", 0.8333, 0.1667, 0.4251], ["Si", 1.0, 0.5, 0.3832], ["Si", 0.1667, 0.8333, 0.3832], ["Si", 0.0, 0.0, 0.3832], ["Si", 0.1667, 0.3333, 0.3832], ["Si", 0.3333, 0.6667, 0.3832], ["Si", 0.3333, 0.1667, 0.3832], ["Si", 0.5, 0.5, 0.3832], ["Si", 0.6667, 0.8333, 0.3832], ["Si", 0.5, 1.0, 0.3832], ["Si", 0.6667, 0.3333, 0.3832], ["Si", 0.8333, 0.6667, 0.3832], ["Si", 0.8333, 0.1667, 0.3832], ["C", 0.1667, 0.6667, 0.3693], ["C", 0.3333, 0.0, 0.3693], ["C", 0.1667, 0.1667, 0.3693], ["C", 0.3333, 0.5, 0.3693], ["C", 0.5, 0.8333, 0.3693], ["C", 0.5, 0.3333, 0.3693], ["C", 0.6667, 0.6667, 0.3693], ["C", 0.8333, 0.0, 0.3693], ["C", 0.6667, 0.1667, 0.3693], ["C", 0.8333, 0.5, 0.3693], ["C", 0.0, 0.8333, 0.3693], ["C", 0.0, 0.3333, 0.3693], ["H", 0.1667, 0.6667, 0.3456], ["H", 0.3333, 0.0, 0.3456], ["H", 0.1667, 0.1667, 0.3456], ["H", 0.3333, 0.5, 0.3456], ["H", 0.5, 0.8333, 0.3456], ["H", 0.5, 0.3333, 0.3456], ["H", 0.6667, 0.6667, 0.3456], ["H", 0.8333, 0.0, 0.3456], ["H", 0.6667, 0.1667, 0.3456], ["H", 0.8333, 0.5, 0.3456], ["H", 0.0, 0.8333, 0.3456], ["H", 0.0, 0.3333, 0.3456], ["Si", 0.0061, 0.4988, 0.9998], ["Si", 0.1663, 0.8294, 0.001], ["Si", 0.002, 0.9985, 0.9994], ["Si", 0.1676, 0.3296, 0.0008], ["Si", 0.3349, 0.6651, 0.0007], ["Si", 0.3339, 0.1641, 0.9999], ["Si", 0.5012, 0.4968, 0.0002], ["Si", 0.6611, 0.8289, 0.9989], ["Si", 0.4981, 0.9967, 0.9982], ["Si", 0.6663, 0.3298, 0.9993], ["Si", 0.832, 0.6648, 0.0009], ["Si", 0.834, 0.169, 0.9988], ["C", 0.1684, 0.6643, 0.0143], ["C", 0.3331, 0.9981, 0.0135], ["C", 0.1683, 0.1646, 0.014], ["C", 0.3342, 0.4977, 0.0138], ["C", 0.4989, 0.8321, 0.0138], ["C", 0.501, 0.3304, 0.0135], ["C", 0.666, 0.6651, 0.0141], ["C", 0.8322, 0.9986, 0.0124], ["C", 0.6657, 0.1645, 0.0131], ["C", 0.8351, 0.4974, 0.0124], ["C", 0.9993, 0.831, 0.0143], ["C", 0.0017, 0.3318, 0.0139], ["Si", 0.1669, 0.666, 0.0559], ["Si", 0.3335, 0.9998, 0.0554], ["Si", 0.1669, 0.1661, 0.0557], ["Si", 0.3335, 0.4997, 0.0556], ["Si", 0.4999, 0.8335, 0.0555], ["Si", 0.5002, 0.3325, 0.0555], ["Si", 0.6665, 0.6669, 0.0557], ["Si", 0.8327, 0.9997, 0.0549], ["Si", 0.6662, 0.1659, 0.0551], ["Si", 0.8336, 0.4991, 0.0552], ["Si", 0.9996, 0.8332, 0.0557], ["Si", 0.0001, 0.3328, 0.0556], ["C", 0.1667, 0.5, 0.0695], ["C", 0.3333, 0.8333, 0.0695], ["C", 0.1667, 1.0, 0.0695], ["C", 0.3333, 0.3333, 0.0695], ["C", 0.5, 0.6667, 0.0695], ["C", 0.5, 0.1667, 0.0695], ["C", 0.6667, 0.5, 0.0695], ["C", 0.8333, 0.8333, 0.0695], ["C", 0.6667, 1.0, 0.0695], ["C", 0.8333, 0.3333, 0.0695], ["C", 0.0, 0.6667, 0.0695], ["C", 0.0, 0.1667, 0.0695], ["Si", 0.1667, 0.5, 0.1113], ["Si", 0.3333, 0.8333, 0.1113], ["Si", 0.1667, 1.0, 0.1113], ["Si", 0.3333, 0.3333, 0.1113], ["Si", 0.5, 0.6667, 0.1113], ["Si", 0.5, 0.1667, 0.1113], ["Si", 0.6667, 0.5, 0.1113], ["Si", 0.8333, 0.8333, 0.1113], ["Si", 0.6667, 1.0, 0.1113], ["Si", 0.8333, 0.3333, 0.1113], ["Si", 0.0, 0.6667, 0.1113], ["Si", 0.0, 0.1667, 0.1113], ["C", 0.1667, 0.6667, 0.1253], ["C", 0.3333, 0.0, 0.1253], ["C", 0.1667, 0.1667, 0.1253], ["C", 0.3333, 0.5, 0.1253], ["C", 0.5, 0.8333, 0.1253], ["C", 0.5, 0.3333, 0.1253], ["C", 0.6667, 0.6667, 0.1253], ["C", 0.8333, 0.0, 0.1253], ["C", 0.6667, 0.1667, 0.1253], ["C", 0.8333, 0.5, 0.1253], ["C", 0.0, 0.8333, 0.1253], ["C", 0.0, 0.3333, 0.1253], ["Si", 0.1667, 0.6667, 0.167], ["Si", 0.3333, 0.0, 0.167], ["Si", 0.1667, 0.1667, 0.167], ["Si", 0.3333, 0.5, 0.167], ["Si", 0.5, 0.8333, 0.167], ["Si", 0.5, 0.3333, 0.167], ["Si", 0.6667, 0.6667, 0.167], ["Si", 0.8333, 0.0, 0.167], ["Si", 0.6667, 0.1667, 0.167], ["Si", 0.8333, 0.5, 0.167], ["Si", 0.0, 0.8333, 0.167], ["Si", 0.0, 0.3333, 0.167], ["C", 1.0, 0.5, 0.1808], ["C", 0.1667, 0.8333, 0.1808], ["C", 0.0, 0.0, 0.1808], ["C", 0.1667, 0.3333, 0.1808], ["C", 0.3333, 0.6667, 0.1808], ["C", 0.3333, 0.1667, 0.1808], ["C", 0.5, 0.5, 0.1808], ["C", 0.6667, 0.8333, 0.1808], ["C", 0.5, 1.0, 0.1808], ["C", 0.6667, 0.3333, 0.1808], ["C", 0.8333, 0.6667, 0.1808], ["C", 0.8333, 0.1667, 0.1808], ["Si", 1.0, 0.5, 0.2227], ["Si", 0.1667, 0.8333, 0.2227], ["Si", 0.0, 0.0, 0.2227], ["Si", 0.1667, 0.3333, 0.2227], ["Si", 0.3333, 0.6667, 0.2227], ["Si", 0.3333, 0.1667, 0.2227], ["Si", 0.5, 0.5, 0.2227], ["Si", 0.6667, 0.8333, 0.2227], ["Si", 0.5, 1.0, 0.2227], ["Si", 0.6667, 0.3333, 0.2227], ["Si", 0.8333, 0.6667, 0.2227], ["Si", 0.8333, 0.1667, 0.2227], ["C", 0.1667, 0.6667, 0.2366], ["C", 0.3333, 0.0, 0.2366], ["C", 0.1667, 0.1667, 0.2366], ["C", 0.3333, 0.5, 0.2366], ["C", 0.5, 0.8333, 0.2366], ["C", 0.5, 0.3333, 0.2366], ["C", 0.6667, 0.6667, 0.2366], ["C", 0.8333, 0.0, 0.2366], ["C", 0.6667, 0.1667, 0.2366], ["C", 0.8333, 0.5, 0.2366], ["C", 0.0, 0.8333, 0.2366], ["C", 0.0, 0.3333, 0.2366], ["H", 0.1667, 0.6667, 0.2603], ["H", 0.3333, 0.0, 0.2603], ["H", 0.1667, 0.1667, 0.2603], ["H", 0.3333, 0.5, 0.2603], ["H", 0.5, 0.8333, 0.2603], ["H", 0.5, 0.3333, 0.2603], ["H", 0.6667, 0.6667, 0.2603], ["H", 0.8333, 0.0, 0.2603], ["H", 0.6667, 0.1667, 0.2603], ["H", 0.8333, 0.5, 0.2603], ["H", 0.0, 0.8333, 0.2603], ["H", 0.0, 0.3333, 0.2603], ["Hf", 0.8115, 0.072, 0.8097], ["O", 0.4416, 0.0693, 0.8512], ["Hf", 0.825, 0.7583, 0.7775], ["Hf", 0.9356, 0.0987, 0.7276], ["O", 0.7877, 0.041, 0.7624], ["O", 0.3433, 0.3259, 0.6969], ["Hf", 0.1701, 0.1929, 0.669], ["Hf", 0.4636, 0.8296, 0.931], ["Hf", 0.142, 0.0678, 0.7825], ["O", 0.1663, 0.8038, 0.8615], ["O", 0.0197, 0.4213, 0.9069], ["O", 0.5343, 0.5473, 0.8478], ["O", 0.9789, 0.5166, 0.7011], ["N", 0.9132, 0.5425, 0.8493], ["O", 0.4914, 0.1621, 0.6958], ["N", 0.0086, 0.0013, 0.9615], ["Hf", 0.0226, 0.6754, 0.6679], ["O", 0.9611, 0.9422, 0.7523], ["O", 0.3335, 0.6629, 0.6418], ["O", 0.512, 0.4979, 0.9644], ["O", 0.8097, 0.9513, 0.698], ["O", 0.6578, 0.3512, 0.6436], ["O", 0.1463, 0.3298, 0.642], ["O", 0.8268, 0.6665, 0.9641], ["O", 0.6974, 0.5711, 0.8014], ["O", 0.3191, 0.3199, 0.8503], ["O", 0.813, 0.0514, 0.8563], ["N", 0.537, 0.0563, 0.7588], ["Hf", 0.841, 0.3389, 0.9351], ["O", 0.2973, 0.4461, 0.8002], ["O", 0.002, 0.0049, 0.6425], ["Hf", 0.6742, 0.0208, 0.6714], ["O", 0.1383, 0.2146, 0.7529], ["Hf", 0.5764, 0.8947, 0.7458], ["O", 0.6547, 0.4225, 0.7145], ["Hf", 0.1826, 0.1729, 0.9329], ["Hf", 0.9447, 0.3334, 0.6751], ["O", 0.9634, 0.6443, 0.9084], ["Hf", 0.8329, 0.8298, 0.6653], ["O", 0.4816, 0.625, 0.9118], ["Hf", 0.0945, 0.596, 0.8774], ["O", 0.3415, 0.1817, 0.7996], ["O", 0.3343, 0.661, 0.9639], ["Ga", 0.7282, 0.6193, 0.7181], ["N", 0.6836, 0.228, 0.9042], ["Ga", 0.0912, 0.7546, 0.8219], ["O", 0.9077, 0.7393, 0.6978], ["O", 0.6491, 0.509, 0.9022], ["O", 0.9377, 0.6842, 0.7493], ["Ga", 0.8217, 0.6022, 0.8784], ["N", 0.489, 0.9922, 0.9602], ["O", 0.1972, 0.8321, 0.6958], ["Hf", 0.4641, 0.0628, 0.803], ["Ga", 0.6976, 0.7049, 0.8343], ["Hf", 0.8274, 0.0032, 0.9409], ["N", 0.7805, 0.1879, 0.7059], ["Hf", 0.8272, 0.4183, 0.8123], ["O", 0.4751, 0.4904, 0.6429], ["Hf", 0.4993, 0.1548, 0.9336], ["O", 0.1635, 0.5101, 0.7546], ["O", 0.4404, 0.741, 0.7717], ["N", 0.8385, 0.1822, 0.9605], ["O", 0.2873, 0.8277, 0.8072], ["O", 0.5271, 0.8597, 0.7015], ["Hf", 0.2685, 0.0135, 0.8758], ["Hf", 0.6435, 0.2272, 0.7301], ["Hf", 0.0081, 0.8083, 0.9382], ["O", 0.0358, 0.1389, 0.8107], ["O", 0.0905, 0.0359, 0.7001], ["Hf", 0.9847, 0.525, 0.7467], ["O", 0.1532, 0.814, 0.9653], ["Hf", 0.6491, 0.6501, 0.9368], ["O", 0.6288, 0.6185, 0.6846], ["O", 0.0025, 0.5037, 0.6426], ["O", 0.653, 0.9438, 0.9064], ["Hf", 0.4401, 0.4377, 0.888], ["O", 0.3389, 0.5794, 0.7048], ["N", 0.8336, 0.1751, 0.6448], ["O", 0.6159, 0.0296, 0.8221], ["O", 0.0414, 0.5922, 0.7927], ["O", 0.0198, 0.4925, 0.963], ["N", 0.8683, 0.6827, 0.6427], ["O", 0.3808, 0.2225, 0.9045], ["O", 0.2627, 0.6779, 0.9091], ["Hf", 0.1952, 0.4973, 0.935], ["O", 0.3391, 0.1695, 0.9628], ["Hf", 0.6174, 0.0656, 0.8747], ["O", 0.1743, 0.328, 0.964], ["Hf", 0.2407, 0.3979, 0.7263], ["O", 0.7408, 0.8474, 0.806], ["N", 0.0712, 0.2827, 0.7002], ["Hf", 0.1568, 0.3338, 0.831], ["O", 0.2311, 0.9812, 0.7563], ["O", 0.0211, 0.8588, 0.8025], ["N", 0.6625, 0.8387, 0.6456], ["O", 0.2494, 0.3702, 0.9102], ["O", 0.4284, 0.9778, 0.9035], ["Hf", 0.5308, 0.3706, 0.6739], ["Hf", 0.261, 0.626, 0.7936], ["O", 0.6797, 0.7128, 0.7455], ["Hf", 0.4698, 0.6686, 0.672], ["N", 0.8395, 0.7662, 0.8607], ["Hf", 0.3503, 0.0026, 0.6684], ["N", 0.5021, 0.9964, 0.6449], ["O", 0.9159, 0.2934, 0.8169], ["O", 0.1755, 0.8383, 0.6409], ["O", 0.8374, 0.8281, 0.917], ["N", 0.3341, 0.1698, 0.6468], ["O", 0.1167, 0.0473, 0.8596], ["N", 0.6466, 0.8212, 0.9605], ["N", 0.6095, 0.2922, 0.8161], ["O", 0.1554, 0.977, 0.9149], ["Hf", 0.4873, 0.3854, 0.8157], ["O", 0.9905, 0.1179, 0.9107], ["Hf", 0.9214, 0.9672, 0.8765], ["Hf", 0.0897, 0.8831, 0.7258], ["O", 0.8047, 0.3688, 0.7617], ["O", 0.6671, 0.3227, 0.9617], ["O", 0.182, 0.532, 0.8425]]}, "definitions": "The barrier for holes is the channel's valence edge less the insulator's, and that for electrons is the insulator's conduction edge less the channel's. By our own rule, the glass's valence edge passes over one filled level for every 20 anions, which in oxides usually puts it 0.2 to 0.7 eV under the highest, and with nitrogen can put it further. Its conduction edge passes over up to as many empty levels that are spread over fewer than ten atoms.", "run_times": ["r²SCAN and HSE06 on the channel's crystal (8 atoms): 8 s on 16 vCPUs (Intel Xeon).", "melt, quench and vibrations of the glass with PET-MAD, 6 runs (108 atoms): 1,229 to 2,431 s each on 4 vCPUs (AMD EPYC, Intel Xeon).", "r²SCAN relaxation of the glass in the DFT code, 6 runs (108 atoms): 190 to 1,023 s each on 16 vCPUs (AMD EPYC, Intel Xeon).", "levels of the glass in the DFT code, once with HSE06 and twice with dielectric-dependent PBE0, 6 runs (108 atoms): 527 to 1,532 s each on 16 vCPUs (AMD EPYC, Intel Xeon).", "melt and quench of the insulator on the channel with PET-MAD, 10 runs (287 atoms): 1,191 to 4,056 s each on 16 vCPUs (AMD EPYC).", "r²SCAN relaxation of the stack in the DFT code, 10 runs (383 atoms): 319 to 854 s each on 16 vCPUs (AMD EPYC, Intel Xeon)."]}